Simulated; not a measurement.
{"material": "amorphous Si₀.₉B₀.₁O₀.₇₈N₀.₇₈ on 4H-SiC", "family": "amorphous insulators on GaN and silicon carbide", "design": {"channel": "4H-SiC", "host": "Si", "guest": "B", "share": 0.1, "nitrogen": 0.5}, "what": "one periodic stack of amorphous Si₀.₉B₀.₁O₀.₇₈N₀.₇₈ and 4H-SiC(0001), with two interfaces", "formula": "B5C120H24N43O43Si164", "method": "Quenched from the melt with the learned potential PET-MAD, and partly relaxed in r²SCAN with the channel's inner planes held. The barriers use this stack's line-up, HSE06 edges for the channel, and dielectric-dependent PBE0 edges for the vibrating glass. The channel is two mirrored halves, whose backs are capped with hydrogen and face each other across a gap.", "check_against_measurements": {"summary": "Barriers for holes were compared with 18 photoemission values from three groups, mostly of simple oxides on GaN. A change of insulator within one group's values was 0.63 eV off, against 1.03 eV for predicting no change, but among the metal oxides alone it was hardly better than predicting no change. Barriers for electrons failed the same check (1.6 eV off, no better than no change), and oxynitrides, the interface's own dipole and the other properties are unchecked.", "properties": {"barrier for holes": {"bar": "missed, with an error in a change of 0.63 eV, where 0.5 was allowed and predicting no change gives 1.03", "least_change_taken_as_resolved": "0.65 eV"}}, "failed": {"barrier for electrons": "an error in a change of 1.63 eV, against a bar of 0.50 and 1.60 for predicting no change"}}, "known_limit": "Against 12 measured cases on GaN and SiC, ten of this method's conduction edges were within about 0.8 eV, as often high as low. MgO's was about 3 eV too low, and that of an oxide of Al and Ti 1.5 eV too high. So a change in the barrier for electrons between insulators was no better than predicting none.", "caveats": ["By our own rule, a cell is partly crystallised if its cations' strongest Bragg peak is over half a perfect crystal's. Glassy ones have 0.15 to 0.4 of it, and some lie between.", "The hybrid's gaps of these glasses can miss those of real films by about 2 eV either way. Silica's is 9.9 eV against a measured 8.9 (Afanas'ev and Stesmans, 2000), and MgO's barriers on GaN are 2.3 eV for holes and 0.1 for electrons, against a measured 1.2 and 2.8 (Supardan and colleagues, 2019)."], "against_photoemission": "This very pair wasn't compared. In the check's SiO₂ on 4H-SiC, the insulator's conduction edge over the channel's valence edge is 0.13 eV above one group's measured value, and the barrier for holes is 0.88 eV above one group's measured value. Nitrogen moves the valence edge, and this design may miss by another amount.", "quench_ps": 13.8, "partly_crystallised": false, "strongest_bragg_peak_of_the_cations": 0.241, "barriers_ev": {"electrons": 1.912, "holes": 0.945}, "r2scan_gap_at_one_k_point_ev": 1.778, "largest_force_left_ev_angstrom": 0.086, "structure_from_learned_potential": {"lattice_angstrom": [[9.228, 5.328, 0.0], [-9.228, 5.328, 0.0], [0.0, 0.0, 48.669]], "sites_fractional": [["Si", 0.0005, 0.4993, 0.5639], ["Si", 0.169, 0.835, 0.5622], ["Si", 0.0058, 0.0097, 0.563], ["Si", 0.1679, 0.3351, 0.5613], ["Si", 0.3356, 0.6647, 0.5616], ["Si", 0.3395, 0.1635, 0.5635], ["Si", 0.4967, 0.4975, 0.5633], ["Si", 0.669, 0.8379, 0.5593], ["Si", 0.5014, 0.9982, 0.5628], ["Si", 0.6759, 0.3429, 0.5655], ["Si", 0.8354, 0.6803, 0.5637], ["Si", 0.8369, 0.1715, 0.5646], ["C", 0.1674, 0.6661, 0.5509], ["C", 0.3364, 0.9991, 0.549], ["C", 0.1735, 0.1693, 0.5504], ["C", 0.3343, 0.4993, 0.5488], ["C", 0.5013, 0.8342, 0.549], ["C", 0.5047, 0.3346, 0.5519], ["C", 0.6644, 0.6664, 0.5503], ["C", 0.8365, 0.0033, 0.5493], ["C", 0.6682, 0.1707, 0.552], ["C", 0.8375, 0.5095, 0.5515], ["C", 0.0033, 0.8396, 0.5505], ["C", 0.0014, 0.3361, 0.5494], ["Si", 0.1663, 0.6659, 0.5115], ["Si", 0.334, 0.0001, 0.5109], ["Si", 0.1677, 0.1666, 0.5114], ["Si", 0.3332, 0.4996, 0.5107], ["Si", 0.5, 0.8337, 0.5105], ["Si", 0.501, 0.3332, 0.512], ["Si", 0.666, 0.6659, 0.5111], ["Si", 0.8342, 0.0012, 0.5109], ["Si", 0.667, 0.1679, 0.5122], ["Si", 0.834, 0.5018, 0.512], ["Si", 0.0004, 0.8344, 0.5114], ["Si", 0.9999, 0.3339, 0.5112], ["C", 0.1667, 0.5, 0.4985], ["C", 0.3333, 0.8333, 0.4985], ["C", 0.1667, 1.0, 0.4985], ["C", 0.3333, 0.3333, 0.4985], ["C", 0.5, 0.6667, 0.4985], ["C", 0.5, 0.1667, 0.4985], ["C", 0.6667, 0.5, 0.4985], ["C", 0.8333, 0.8333, 0.4985], ["C", 0.6667, 1.0, 0.4985], ["C", 0.8333, 0.3333, 0.4985], ["C", 0.0, 0.6667, 0.4985], ["C", 0.0, 0.1667, 0.4985], ["Si", 0.1667, 0.5, 0.4596], ["Si", 0.3333, 0.8333, 0.4596], ["Si", 0.1667, 1.0, 0.4596], ["Si", 0.3333, 0.3333, 0.4596], ["Si", 0.5, 0.6667, 0.4596], ["Si", 0.5, 0.1667, 0.4596], ["Si", 0.6667, 0.5, 0.4596], ["Si", 0.8333, 0.8333, 0.4596], ["Si", 0.6667, 1.0, 0.4596], ["Si", 0.8333, 0.3333, 0.4596], ["Si", 0.0, 0.6667, 0.4596], ["Si", 0.0, 0.1667, 0.4596], ["C", 0.1667, 0.6667, 0.4466], ["C", 0.3333, 0.0, 0.4466], ["C", 0.1667, 0.1667, 0.4466], ["C", 0.3333, 0.5, 0.4466], ["C", 0.5, 0.8333, 0.4466], ["C", 0.5, 0.3333, 0.4466], ["C", 0.6667, 0.6667, 0.4466], ["C", 0.8333, 0.0, 0.4466], ["C", 0.6667, 0.1667, 0.4466], ["C", 0.8333, 0.5, 0.4466], ["C", 0.0, 0.8333, 0.4466], ["C", 0.0, 0.3333, 0.4466], ["Si", 0.1667, 0.6667, 0.4079], ["Si", 0.3333, 0.0, 0.4079], ["Si", 0.1667, 0.1667, 0.4079], ["Si", 0.3333, 0.5, 0.4079], ["Si", 0.5, 0.8333, 0.4079], ["Si", 0.5, 0.3333, 0.4079], ["Si", 0.6667, 0.6667, 0.4079], ["Si", 0.8333, 0.0, 0.4079], ["Si", 0.6667, 0.1667, 0.4079], ["Si", 0.8333, 0.5, 0.4079], ["Si", 0.0, 0.8333, 0.4079], ["Si", 0.0, 0.3333, 0.4079], ["C", 1.0, 0.5, 0.3951], ["C", 0.1667, 0.8333, 0.3951], ["C", 0.0, 0.0, 0.3951], ["C", 0.1667, 0.3333, 0.3951], ["C", 0.3333, 0.6667, 0.3951], ["C", 0.3333, 0.1667, 0.3951], ["C", 0.5, 0.5, 0.3951], ["C", 0.6667, 0.8333, 0.3951], ["C", 0.5, 1.0, 0.3951], ["C", 0.6667, 0.3333, 0.3951], ["C", 0.8333, 0.6667, 0.3951], ["C", 0.8333, 0.1667, 0.3951], ["Si", 1.0, 0.5, 0.3561], ["Si", 0.1667, 0.8333, 0.3561], ["Si", 0.0, 0.0, 0.3561], ["Si", 0.1667, 0.3333, 0.3561], ["Si", 0.3333, 0.6667, 0.3561], ["Si", 0.3333, 0.1667, 0.3561], ["Si", 0.5, 0.5, 0.3561], ["Si", 0.6667, 0.8333, 0.3561], ["Si", 0.5, 1.0, 0.3561], ["Si", 0.6667, 0.3333, 0.3561], ["Si", 0.8333, 0.6667, 0.3561], ["Si", 0.8333, 0.1667, 0.3561], ["C", 0.1667, 0.6667, 0.3432], ["C", 0.3333, 0.0, 0.3432], ["C", 0.1667, 0.1667, 0.3432], ["C", 0.3333, 0.5, 0.3432], ["C", 0.5, 0.8333, 0.3432], ["C", 0.5, 0.3333, 0.3432], ["C", 0.6667, 0.6667, 0.3432], ["C", 0.8333, 0.0, 0.3432], ["C", 0.6667, 0.1667, 0.3432], ["C", 0.8333, 0.5, 0.3432], ["C", 0.0, 0.8333, 0.3432], ["C", 0.0, 0.3333, 0.3432], ["H", 0.1667, 0.6667, 0.3212], ["H", 0.3333, 0.0, 0.3212], ["H", 0.1667, 0.1667, 0.3212], ["H", 0.3333, 0.5, 0.3212], ["H", 0.5, 0.8333, 0.3212], ["H", 0.5, 0.3333, 0.3212], ["H", 0.6667, 0.6667, 0.3212], ["H", 0.8333, 0.0, 0.3212], ["H", 0.6667, 0.1667, 0.3212], ["H", 0.8333, 0.5, 0.3212], ["H", 0.0, 0.8333, 0.3212], ["H", 0.0, 0.3333, 0.3212], ["Si", 0.9935, 0.4991, 0.9995], ["Si", 0.1628, 0.8339, 0.9979], ["Si", 0.9878, 0.9955, 0.998], ["Si", 0.1627, 0.339, 0.0009], ["Si", 0.3352, 0.6702, 0.9998], ["Si", 0.3306, 0.1633, 0.001], ["Si", 0.4898, 0.4985, 0.9995], ["Si", 0.6681, 0.8404, 0.9984], ["Si", 0.4939, 0.9975, 0.9997], ["Si", 0.6606, 0.3369, 0.001], ["Si", 0.8319, 0.6667, 0.9997], ["Si", 0.8324, 0.169, 0.0012], ["C", 0.1635, 0.6658, 0.0113], ["C", 0.3306, 0.9978, 0.0136], ["C", 0.1602, 0.1651, 0.0107], ["C", 0.3302, 0.5026, 0.0139], ["C", 0.5007, 0.8366, 0.0125], ["C", 0.494, 0.3346, 0.0138], ["C", 0.6627, 0.6679, 0.0106], ["C", 0.83, 0.0015, 0.0134], ["C", 0.6615, 0.1665, 0.0115], ["C", 0.8303, 0.5007, 0.0136], ["C", 0.9959, 0.8342, 0.012], ["C", 0.9959, 0.3352, 0.0141], ["Si", 0.1659, 0.6664, 0.0509], ["Si", 0.333, 0.9992, 0.0519], ["Si", 0.165, 0.1658, 0.051], ["Si", 0.333, 0.5005, 0.0521], ["Si", 0.5003, 0.8341, 0.0516], ["Si", 0.499, 0.3339, 0.0521], ["Si", 0.666, 0.667, 0.0509], ["Si", 0.8329, 0.9999, 0.0518], ["Si", 0.6653, 0.1662, 0.0515], ["Si", 0.8333, 0.5004, 0.052], ["Si", 0.9995, 0.8338, 0.0511], ["Si", 0.9997, 0.3342, 0.0522], ["C", 0.1667, 0.5, 0.0646], ["C", 0.3333, 0.8333, 0.0646], ["C", 0.1667, 1.0, 0.0646], ["C", 0.3333, 0.3333, 0.0646], ["C", 0.5, 0.6667, 0.0646], ["C", 0.5, 0.1667, 0.0646], ["C", 0.6667, 0.5, 0.0646], ["C", 0.8333, 0.8333, 0.0646], ["C", 0.6667, 1.0, 0.0646], ["C", 0.8333, 0.3333, 0.0646], ["C", 0.0, 0.6667, 0.0646], ["C", 0.0, 0.1667, 0.0646], ["Si", 0.1667, 0.5, 0.1035], ["Si", 0.3333, 0.8333, 0.1035], ["Si", 0.1667, 1.0, 0.1035], ["Si", 0.3333, 0.3333, 0.1035], ["Si", 0.5, 0.6667, 0.1035], ["Si", 0.5, 0.1667, 0.1035], ["Si", 0.6667, 0.5, 0.1035], ["Si", 0.8333, 0.8333, 0.1035], ["Si", 0.6667, 1.0, 0.1035], ["Si", 0.8333, 0.3333, 0.1035], ["Si", 0.0, 0.6667, 0.1035], ["Si", 0.0, 0.1667, 0.1035], ["C", 0.1667, 0.6667, 0.1164], ["C", 0.3333, 0.0, 0.1164], ["C", 0.1667, 0.1667, 0.1164], ["C", 0.3333, 0.5, 0.1164], ["C", 0.5, 0.8333, 0.1164], ["C", 0.5, 0.3333, 0.1164], ["C", 0.6667, 0.6667, 0.1164], ["C", 0.8333, 0.0, 0.1164], ["C", 0.6667, 0.1667, 0.1164], ["C", 0.8333, 0.5, 0.1164], ["C", 0.0, 0.8333, 0.1164], ["C", 0.0, 0.3333, 0.1164], ["Si", 0.1667, 0.6667, 0.1552], ["Si", 0.3333, 0.0, 0.1552], ["Si", 0.1667, 0.1667, 0.1552], ["Si", 0.3333, 0.5, 0.1552], ["Si", 0.5, 0.8333, 0.1552], ["Si", 0.5, 0.3333, 0.1552], ["Si", 0.6667, 0.6667, 0.1552], ["Si", 0.8333, 0.0, 0.1552], ["Si", 0.6667, 0.1667, 0.1552], ["Si", 0.8333, 0.5, 0.1552], ["Si", 0.0, 0.8333, 0.1552], ["Si", 0.0, 0.3333, 0.1552], ["C", 1.0, 0.5, 0.168], ["C", 0.1667, 0.8333, 0.168], ["C", 0.0, 0.0, 0.168], ["C", 0.1667, 0.3333, 0.168], ["C", 0.3333, 0.6667, 0.168], ["C", 0.3333, 0.1667, 0.168], ["C", 0.5, 0.5, 0.168], ["C", 0.6667, 0.8333, 0.168], ["C", 0.5, 1.0, 0.168], ["C", 0.6667, 0.3333, 0.168], ["C", 0.8333, 0.6667, 0.168], ["C", 0.8333, 0.1667, 0.168], ["Si", 1.0, 0.5, 0.2069], ["Si", 0.1667, 0.8333, 0.2069], ["Si", 0.0, 0.0, 0.2069], ["Si", 0.1667, 0.3333, 0.2069], ["Si", 0.3333, 0.6667, 0.2069], ["Si", 0.3333, 0.1667, 0.2069], ["Si", 0.5, 0.5, 0.2069], ["Si", 0.6667, 0.8333, 0.2069], ["Si", 0.5, 1.0, 0.2069], ["Si", 0.6667, 0.3333, 0.2069], ["Si", 0.8333, 0.6667, 0.2069], ["Si", 0.8333, 0.1667, 0.2069], ["C", 0.1667, 0.6667, 0.2199], ["C", 0.3333, 0.0, 0.2199], ["C", 0.1667, 0.1667, 0.2199], ["C", 0.3333, 0.5, 0.2199], ["C", 0.5, 0.8333, 0.2199], ["C", 0.5, 0.3333, 0.2199], ["C", 0.6667, 0.6667, 0.2199], ["C", 0.8333, 0.0, 0.2199], ["C", 0.6667, 0.1667, 0.2199], ["C", 0.8333, 0.5, 0.2199], ["C", 0.0, 0.8333, 0.2199], ["C", 0.0, 0.3333, 0.2199], ["H", 0.1667, 0.6667, 0.2419], ["H", 0.3333, 0.0, 0.2419], ["H", 0.1667, 0.1667, 0.2419], ["H", 0.3333, 0.5, 0.2419], ["H", 0.5, 0.8333, 0.2419], ["H", 0.5, 0.3333, 0.2419], ["H", 0.6667, 0.6667, 0.2419], ["H", 0.8333, 0.0, 0.2419], ["H", 0.6667, 0.1667, 0.2419], ["H", 0.8333, 0.5, 0.2419], ["H", 0.0, 0.8333, 0.2419], ["H", 0.0, 0.3333, 0.2419], ["Si", 0.487, 0.3303, 0.9543], ["Si", 0.7732, 0.563, 0.6642], ["N", 0.5744, 0.674, 0.8267], ["Si", 0.0074, 0.1987, 0.6106], ["N", 0.5156, 0.7755, 0.6422], ["O", 0.6693, 0.8485, 0.5954], ["B", 0.9348, 0.9615, 0.6608], ["Si", 0.3305, 0.9804, 0.6093], ["N", 0.6964, 0.4965, 0.7377], ["N", 0.3731, 0.6764, 0.9647], ["O", 0.8818, 0.2188, 0.6974], ["N", 0.5067, 0.2817, 0.7804], ["N", 0.8186, 0.9, 0.6432], ["O", 0.4706, 0.485, 0.5971], ["Si", 0.6399, 0.375, 0.9034], ["O", 0.7818, 0.4912, 0.9204], ["Si", 0.6597, 0.7904, 0.6617], ["Si", 0.3159, 0.1696, 0.9078], ["N", 0.6537, 0.3619, 0.966], ["O", 0.2725, 0.51, 0.9196], ["O", 0.1724, 0.1796, 0.9169], ["Si", 0.5405, 0.315, 0.8152], ["Si", 0.3811, 0.8119, 0.759], ["O", 0.6357, 0.402, 0.6567], ["N", 0.1736, 0.8502, 0.9641], ["O", 0.2089, 0.6729, 0.6482], ["N", 0.1515, 0.0509, 0.8324], ["O", 0.0479, 0.8187, 0.8753], ["O", 0.8557, 0.186, 0.9677], ["O", 0.0778, 0.303, 0.8249], ["O", 0.4107, 0.3892, 0.7372], ["N", 0.8584, 0.9886, 0.9192], ["O", 0.1639, 0.147, 0.7287], ["N", 0.0243, 0.2381, 0.646], ["Si", 0.7862, 0.3835, 0.852], ["O", 0.1278, 0.3849, 0.8743], ["Si", 0.8507, 0.4365, 0.6192], ["O", 0.1294, 0.7916, 0.68], ["N", 0.3178, 0.0905, 0.6898], ["N", 0.4526, 0.1404, 0.8293], ["Si", 0.5007, 0.0205, 0.8203], ["N", 0.5167, 0.1834, 0.7356], ["Si", 0.5019, 0.8171, 0.6092], ["O", 0.9886, 0.4907, 0.5979], ["Si", 0.543, 0.3547, 0.7475], ["N", 0.4342, 0.9431, 0.6904], ["N", 0.3116, 0.4892, 0.6447], ["Si", 0.9885, 0.3329, 0.9537], ["Si", 0.4802, 0.1128, 0.7036], ["O", 0.3157, 0.0256, 0.9192], ["O", 0.1816, 0.8501, 0.5957], ["N", 0.9437, 0.1114, 0.8767], ["N", 0.9923, 0.0257, 0.5989], ["N", 0.678, 0.8705, 0.9622], ["Si", 0.4896, 0.1158, 0.7688], ["O", 0.8534, 0.2749, 0.8488], ["O", 0.5912, 0.0854, 0.7915], ["Si", 0.0052, 0.3738, 0.7123], ["Si", 0.3128, 0.9929, 0.9519], ["Si", 0.5346, 0.7623, 0.8874], ["O", 0.2253, 0.3009, 0.6898], ["N", 0.9552, 0.461, 0.7357], ["Si", 0.9964, 0.2623, 0.8552], ["N", 0.1563, 0.374, 0.9663], ["N", 0.5035, 0.8242, 0.9148], ["Si", 0.2875, 0.9312, 0.6739], ["Si", 0.4245, 0.5153, 0.8408], ["N", 0.4222, 0.3582, 0.8331], ["Si", 0.3264, 0.4862, 0.6095], ["Si", 0.8377, 0.8759, 0.6091], ["Si", 0.2452, 0.5377, 0.8879], ["O", 0.8391, 0.6508, 0.966], ["N", 0.3612, 0.657, 0.5966], ["B", 0.1613, 0.4356, 0.8119], ["N", 0.791, 0.3006, 0.6463], ["Si", 0.3481, 0.6582, 0.657], ["O", 0.7064, 0.3757, 0.5991], ["Si", 0.0493, 0.627, 0.6662], ["Si", 0.3149, 0.167, 0.8429], ["Si", 0.2478, 0.3238, 0.7274], ["Si", 0.8395, 0.5151, 0.7236], ["Si", 0.3162, 0.5054, 0.9516], ["O", 0.3799, 0.6703, 0.6896], ["N", 0.1452, 0.3975, 0.7338], ["O", 0.8797, 0.8166, 0.8341], ["N", 0.9116, 0.5894, 0.6407], ["Si", 0.1127, 0.5091, 0.7562], ["N", 0.8841, 0.5665, 0.6907], ["O", 0.475, 0.9703, 0.963], ["N", 0.474, 0.8729, 0.8354], ["N", 0.4187, 0.5953, 0.8737], ["Si", 0.0118, 0.1549, 0.9104], ["O", 0.8292, 0.729, 0.5967], ["B", 0.6752, 0.3004, 0.6624], ["N", 0.0654, 0.4466, 0.6784], ["O", 0.7135, 0.401, 0.8229], ["Si", 0.0614, 0.8841, 0.8427], ["N", 0.652, 0.3178, 0.8743], ["O", 0.3144, 0.9732, 0.6416], ["O", 0.9248, 0.5372, 0.8606], ["O", 0.6875, 0.6542, 0.6658], ["O", 0.4264, 0.7491, 0.7852], ["O", 0.3524, 0.134, 0.5967], ["O", 0.945, 0.9789, 0.9647], ["O", 0.9865, 0.2852, 0.922], ["Si", 0.8161, 0.4991, 0.9533], ["N", 0.5095, 0.856, 0.7367], ["Si", 0.4387, 0.7256, 0.8169], ["Si", 0.1783, 0.1128, 0.6965], ["N", 0.361, 0.1612, 0.9662], ["Si", 0.7259, 0.7818, 0.8438], ["N", 0.4799, 0.3177, 0.9192], ["O", 0.3531, 0.9484, 0.7679], ["O", 0.622, 0.2168, 0.6848], ["O", 0.1882, 0.652, 0.8807], ["N", 0.8561, 0.1835, 0.5983], ["Si", 0.5092, 0.8328, 0.9487], ["B", 0.8277, 0.9772, 0.8896], ["B", 0.8224, 0.9423, 0.9484], ["O", 0.1134, 0.7641, 0.8329], ["O", 0.2147, 0.6791, 0.7516], ["O", 0.3239, 0.1761, 0.8758], ["N", 0.709, 0.8499, 0.874], ["N", 0.9576, 0.4721, 0.963], ["N", 0.1731, 0.3377, 0.597], ["N", 0.4501, 0.4649, 0.9638], ["Si", 0.075, 0.6871, 0.8639], ["O", 0.652, 0.8642, 0.6896], ["N", 0.0342, 0.0081, 0.6786], ["Si", 0.4958, 0.8338, 0.7041], ["Si", 0.1717, 0.3697, 0.6637], ["Si", 0.9091, 0.2759, 0.6649], ["N", 0.476, 0.9581, 0.5985], ["N", 0.3002, 0.5443, 0.8231], ["O", 0.1062, 0.457, 0.7874]]}, "structure_after_r2scan": {"lattice_angstrom": [[9.228, 5.328, 0.0], [-9.228, 5.328, 0.0], [0.0, 0.0, 48.669]], "sites_fractional": [["Si", 0.0006, 0.4979, 0.5641], ["Si", 0.1688, 0.8333, 0.5624], ["Si", 0.0055, 0.007, 0.563], ["Si", 0.1683, 0.3335, 0.5615], ["Si", 0.3356, 0.6628, 0.5621], ["Si", 0.3396, 0.1614, 0.5638], ["Si", 0.4972, 0.4957, 0.5633], ["Si", 0.6691, 0.8358, 0.5596], ["Si", 0.5018, 0.9962, 0.5632], ["Si", 0.676, 0.3406, 0.5659], ["Si", 0.8353, 0.6775, 0.5638], ["Si", 0.8381, 0.1702, 0.5649], ["C", 0.1678, 0.665, 0.5511], ["C", 0.3367, 0.9976, 0.5492], ["C", 0.1736, 0.1677, 0.5505], ["C", 0.3347, 0.4981, 0.5489], ["C", 0.5017, 0.8325, 0.5492], ["C", 0.5049, 0.3327, 0.5521], ["C", 0.6645, 0.6647, 0.5504], ["C", 0.8362, 0.0017, 0.5494], ["C", 0.6686, 0.169, 0.5524], ["C", 0.8373, 0.5076, 0.5517], ["C", 0.0034, 0.8374, 0.5505], ["C", 0.0017, 0.3349, 0.5494], ["Si", 0.1664, 0.6656, 0.5117], ["Si", 0.3342, 0.9998, 0.5111], ["Si", 0.1679, 0.1663, 0.5114], ["Si", 0.3331, 0.4994, 0.5108], ["Si", 0.5, 0.8334, 0.5107], ["Si", 0.501, 0.3328, 0.5121], ["Si", 0.6659, 0.6655, 0.5112], ["Si", 0.8341, 0.0009, 0.5111], ["Si", 0.667, 0.1674, 0.5124], ["Si", 0.834, 0.5015, 0.5121], ["Si", 0.0005, 0.834, 0.5115], ["Si", 1.0, 0.3337, 0.5113], ["C", 0.1667, 0.5, 0.4985], ["C", 0.3333, 0.8333, 0.4985], ["C", 0.1667, 1.0, 0.4985], ["C", 0.3333, 0.3333, 0.4985], ["C", 0.5, 0.6667, 0.4985], ["C", 0.5, 0.1667, 0.4985], ["C", 0.6667, 0.5, 0.4985], ["C", 0.8333, 0.8333, 0.4985], ["C", 0.6667, 1.0, 0.4985], ["C", 0.8333, 0.3333, 0.4985], ["C", 0.0, 0.6667, 0.4985], ["C", 0.0, 0.1667, 0.4985], ["Si", 0.1667, 0.5, 0.4596], ["Si", 0.3333, 0.8333, 0.4596], ["Si", 0.1667, 1.0, 0.4596], ["Si", 0.3333, 0.3333, 0.4596], ["Si", 0.5, 0.6667, 0.4596], ["Si", 0.5, 0.1667, 0.4596], ["Si", 0.6667, 0.5, 0.4596], ["Si", 0.8333, 0.8333, 0.4596], ["Si", 0.6667, 1.0, 0.4596], ["Si", 0.8333, 0.3333, 0.4596], ["Si", 0.0, 0.6667, 0.4596], ["Si", 0.0, 0.1667, 0.4596], ["C", 0.1667, 0.6667, 0.4466], ["C", 0.3333, 0.0, 0.4466], ["C", 0.1667, 0.1667, 0.4466], ["C", 0.3333, 0.5, 0.4466], ["C", 0.5, 0.8333, 0.4466], ["C", 0.5, 0.3333, 0.4466], ["C", 0.6667, 0.6667, 0.4466], ["C", 0.8333, 0.0, 0.4466], ["C", 0.6667, 0.1667, 0.4466], ["C", 0.8333, 0.5, 0.4466], ["C", 0.0, 0.8333, 0.4466], ["C", 0.0, 0.3333, 0.4466], ["Si", 0.1667, 0.6667, 0.4079], ["Si", 0.3333, 0.0, 0.4079], ["Si", 0.1667, 0.1667, 0.4079], ["Si", 0.3333, 0.5, 0.4079], ["Si", 0.5, 0.8333, 0.4079], ["Si", 0.5, 0.3333, 0.4079], ["Si", 0.6667, 0.6667, 0.4079], ["Si", 0.8333, 0.0, 0.4079], ["Si", 0.6667, 0.1667, 0.4079], ["Si", 0.8333, 0.5, 0.4079], ["Si", 0.0, 0.8333, 0.4079], ["Si", 0.0, 0.3333, 0.4079], ["C", 1.0, 0.5, 0.3951], ["C", 0.1667, 0.8333, 0.3951], ["C", 0.0, 0.0, 0.3951], ["C", 0.1667, 0.3333, 0.3951], ["C", 0.3333, 0.6667, 0.3951], ["C", 0.3333, 0.1667, 0.3951], ["C", 0.5, 0.5, 0.3951], ["C", 0.6667, 0.8333, 0.3951], ["C", 0.5, 1.0, 0.3951], ["C", 0.6667, 0.3333, 0.3951], ["C", 0.8333, 0.6667, 0.3951], ["C", 0.8333, 0.1667, 0.3951], ["Si", 1.0, 0.5, 0.3561], ["Si", 0.1667, 0.8333, 0.3561], ["Si", 0.0, 0.0, 0.3561], ["Si", 0.1667, 0.3333, 0.3561], ["Si", 0.3333, 0.6667, 0.3561], ["Si", 0.3333, 0.1667, 0.3561], ["Si", 0.5, 0.5, 0.3561], ["Si", 0.6667, 0.8333, 0.3561], ["Si", 0.5, 1.0, 0.3561], ["Si", 0.6667, 0.3333, 0.3561], ["Si", 0.8333, 0.6667, 0.3561], ["Si", 0.8333, 0.1667, 0.3561], ["C", 0.1667, 0.6667, 0.3432], ["C", 0.3333, 0.0, 0.3432], ["C", 0.1667, 0.1667, 0.3432], ["C", 0.3333, 0.5, 0.3432], ["C", 0.5, 0.8333, 0.3432], ["C", 0.5, 0.3333, 0.3432], ["C", 0.6667, 0.6667, 0.3432], ["C", 0.8333, 0.0, 0.3432], ["C", 0.6667, 0.1667, 0.3432], ["C", 0.8333, 0.5, 0.3432], ["C", 0.0, 0.8333, 0.3432], ["C", 0.0, 0.3333, 0.3432], ["H", 0.1667, 0.6667, 0.3212], ["H", 0.3333, 0.0, 0.3212], ["H", 0.1667, 0.1667, 0.3212], ["H", 0.3333, 0.5, 0.3212], ["H", 0.5, 0.8333, 0.3212], ["H", 0.5, 0.3333, 0.3212], ["H", 0.6667, 0.6667, 0.3212], ["H", 0.8333, 0.0, 0.3212], ["H", 0.6667, 0.1667, 0.3212], ["H", 0.8333, 0.5, 0.3212], ["H", 0.0, 0.8333, 0.3212], ["H", 0.0, 0.3333, 0.3212], ["Si", 0.9944, 0.497, 0.9995], ["Si", 0.1637, 0.8324, 0.9982], ["Si", 0.9888, 0.9935, 0.9986], ["Si", 0.1634, 0.3368, 0.0011], ["Si", 0.3358, 0.6679, 0.9996], ["Si", 0.3317, 0.1612, 0.001], ["Si", 0.4908, 0.4956, 0.9997], ["Si", 0.6688, 0.8379, 0.9986], ["Si", 0.4949, 0.9949, 0.9998], ["Si", 0.6616, 0.3347, 0.001], ["Si", 0.8332, 0.665, 0.9998], ["Si", 0.8337, 0.167, 0.0012], ["C", 0.1644, 0.6641, 0.0113], ["C", 0.3316, 0.996, 0.0137], ["C", 0.1615, 0.1636, 0.0108], ["C", 0.3312, 0.5008, 0.014], ["C", 0.5011, 0.8344, 0.0126], ["C", 0.4951, 0.3323, 0.0139], ["C", 0.6638, 0.6658, 0.0106], ["C", 0.8305, 0.9999, 0.0136], ["C", 0.6627, 0.1647, 0.0114], ["C", 0.8311, 0.499, 0.0137], ["C", 0.9966, 0.8324, 0.0123], ["C", 0.9966, 0.3335, 0.0142], ["Si", 0.166, 0.6658, 0.0509], ["Si", 0.3333, 0.9989, 0.0519], ["Si", 0.1652, 0.1654, 0.051], ["Si", 0.3331, 0.5003, 0.0521], ["Si", 0.5003, 0.8337, 0.0515], ["Si", 0.4991, 0.3335, 0.0521], ["Si", 0.6661, 0.6666, 0.0508], ["Si", 0.8328, 0.9995, 0.0518], ["Si", 0.6654, 0.1658, 0.0514], ["Si", 0.8335, 0.5001, 0.0519], ["Si", 0.9995, 0.8332, 0.0512], ["Si", 0.9997, 0.3339, 0.0522], ["C", 0.1667, 0.5, 0.0646], ["C", 0.3333, 0.8333, 0.0646], ["C", 0.1667, 1.0, 0.0646], ["C", 0.3333, 0.3333, 0.0646], ["C", 0.5, 0.6667, 0.0646], ["C", 0.5, 0.1667, 0.0646], ["C", 0.6667, 0.5, 0.0646], ["C", 0.8333, 0.8333, 0.0646], ["C", 0.6667, 1.0, 0.0646], ["C", 0.8333, 0.3333, 0.0646], ["C", 0.0, 0.6667, 0.0646], ["C", 0.0, 0.1667, 0.0646], ["Si", 0.1667, 0.5, 0.1035], ["Si", 0.3333, 0.8333, 0.1035], ["Si", 0.1667, 1.0, 0.1035], ["Si", 0.3333, 0.3333, 0.1035], ["Si", 0.5, 0.6667, 0.1035], ["Si", 0.5, 0.1667, 0.1035], ["Si", 0.6667, 0.5, 0.1035], ["Si", 0.8333, 0.8333, 0.1035], ["Si", 0.6667, 1.0, 0.1035], ["Si", 0.8333, 0.3333, 0.1035], ["Si", 0.0, 0.6667, 0.1035], ["Si", 0.0, 0.1667, 0.1035], ["C", 0.1667, 0.6667, 0.1164], ["C", 0.3333, 0.0, 0.1164], ["C", 0.1667, 0.1667, 0.1164], ["C", 0.3333, 0.5, 0.1164], ["C", 0.5, 0.8333, 0.1164], ["C", 0.5, 0.3333, 0.1164], ["C", 0.6667, 0.6667, 0.1164], ["C", 0.8333, 0.0, 0.1164], ["C", 0.6667, 0.1667, 0.1164], ["C", 0.8333, 0.5, 0.1164], ["C", 0.0, 0.8333, 0.1164], ["C", 0.0, 0.3333, 0.1164], ["Si", 0.1667, 0.6667, 0.1552], ["Si", 0.3333, 0.0, 0.1552], ["Si", 0.1667, 0.1667, 0.1552], ["Si", 0.3333, 0.5, 0.1552], ["Si", 0.5, 0.8333, 0.1552], ["Si", 0.5, 0.3333, 0.1552], ["Si", 0.6667, 0.6667, 0.1552], ["Si", 0.8333, 0.0, 0.1552], ["Si", 0.6667, 0.1667, 0.1552], ["Si", 0.8333, 0.5, 0.1552], ["Si", 0.0, 0.8333, 0.1552], ["Si", 0.0, 0.3333, 0.1552], ["C", 1.0, 0.5, 0.168], ["C", 0.1667, 0.8333, 0.168], ["C", 0.0, 0.0, 0.168], ["C", 0.1667, 0.3333, 0.168], ["C", 0.3333, 0.6667, 0.168], ["C", 0.3333, 0.1667, 0.168], ["C", 0.5, 0.5, 0.168], ["C", 0.6667, 0.8333, 0.168], ["C", 0.5, 1.0, 0.168], ["C", 0.6667, 0.3333, 0.168], ["C", 0.8333, 0.6667, 0.168], ["C", 0.8333, 0.1667, 0.168], ["Si", 1.0, 0.5, 0.2069], ["Si", 0.1667, 0.8333, 0.2069], ["Si", 0.0, 0.0, 0.2069], ["Si", 0.1667, 0.3333, 0.2069], ["Si", 0.3333, 0.6667, 0.2069], ["Si", 0.3333, 0.1667, 0.2069], ["Si", 0.5, 0.5, 0.2069], ["Si", 0.6667, 0.8333, 0.2069], ["Si", 0.5, 1.0, 0.2069], ["Si", 0.6667, 0.3333, 0.2069], ["Si", 0.8333, 0.6667, 0.2069], ["Si", 0.8333, 0.1667, 0.2069], ["C", 0.1667, 0.6667, 0.2199], ["C", 0.3333, 0.0, 0.2199], ["C", 0.1667, 0.1667, 0.2199], ["C", 0.3333, 0.5, 0.2199], ["C", 0.5, 0.8333, 0.2199], ["C", 0.5, 0.3333, 0.2199], ["C", 0.6667, 0.6667, 0.2199], ["C", 0.8333, 0.0, 0.2199], ["C", 0.6667, 0.1667, 0.2199], ["C", 0.8333, 0.5, 0.2199], ["C", 0.0, 0.8333, 0.2199], ["C", 0.0, 0.3333, 0.2199], ["H", 0.1667, 0.6667, 0.2419], ["H", 0.3333, 0.0, 0.2419], ["H", 0.1667, 0.1667, 0.2419], ["H", 0.3333, 0.5, 0.2419], ["H", 0.5, 0.8333, 0.2419], ["H", 0.5, 0.3333, 0.2419], ["H", 0.6667, 0.6667, 0.2419], ["H", 0.8333, 0.0, 0.2419], ["H", 0.6667, 0.1667, 0.2419], ["H", 0.8333, 0.5, 0.2419], ["H", 0.0, 0.8333, 0.2419], ["H", 0.0, 0.3333, 0.2419], ["Si", 0.4892, 0.3265, 0.9541], ["Si", 0.7777, 0.5548, 0.6652], ["N", 0.5822, 0.6604, 0.8273], ["Si", 0.0097, 0.1939, 0.6106], ["N", 0.5186, 0.7686, 0.6426], ["O", 0.6702, 0.8464, 0.5957], ["B", 0.9397, 0.9546, 0.6605], ["Si", 0.3302, 0.9766, 0.6097], ["N", 0.6996, 0.477, 0.7388], ["N", 0.3759, 0.6722, 0.9647], ["O", 0.8861, 0.2087, 0.6977], ["N", 0.5165, 0.2642, 0.7816], ["N", 0.8204, 0.8947, 0.6433], ["O", 0.4719, 0.4813, 0.5971], ["Si", 0.6441, 0.3657, 0.9036], ["O", 0.7824, 0.4901, 0.9204], ["Si", 0.6635, 0.7825, 0.6621], ["Si", 0.3184, 0.1618, 0.9081], ["N", 0.6562, 0.3612, 0.966], ["O", 0.2782, 0.501, 0.9197], ["O", 0.1763, 0.1725, 0.918], ["Si", 0.5505, 0.2989, 0.8163], ["Si", 0.3832, 0.7963, 0.76], ["O", 0.6401, 0.3933, 0.6586], ["N", 0.1754, 0.8478, 0.9645], ["O", 0.2121, 0.6653, 0.649], ["N", 0.1605, 0.0331, 0.8322], ["O", 0.0606, 0.8057, 0.8752], ["O", 0.8595, 0.1825, 0.9678], ["O", 0.0882, 0.2864, 0.8253], ["O", 0.4113, 0.3669, 0.7387], ["N", 0.8623, 0.9795, 0.9197], ["O", 0.1627, 0.1317, 0.7285], ["N", 0.0282, 0.2282, 0.6463], ["Si", 0.7953, 0.3678, 0.8533], ["O", 0.1374, 0.3703, 0.8747], ["Si", 0.852, 0.4279, 0.6195], ["O", 0.1341, 0.7825, 0.6812], ["N", 0.3224, 0.0801, 0.6906], ["N", 0.4619, 0.1247, 0.8308], ["Si", 0.5059, 0.0023, 0.8213], ["N", 0.5187, 0.164, 0.7367], ["Si", 0.5019, 0.8131, 0.6099], ["O", 0.9895, 0.4882, 0.5979], ["Si", 0.5465, 0.3355, 0.7486], ["N", 0.439, 0.9325, 0.69], ["N", 0.3151, 0.4817, 0.645], ["Si", 0.9905, 0.3289, 0.9535], ["Si", 0.4845, 0.1002, 0.7041], ["O", 0.3222, 0.02, 0.9195], ["O", 0.181, 0.8482, 0.5959], ["N", 0.9513, 0.099, 0.8772], ["N", 0.9925, 0.0219, 0.5989], ["N", 0.6795, 0.8674, 0.9624], ["Si", 0.4948, 0.0975, 0.7699], ["O", 0.8639, 0.2618, 0.849], ["O", 0.5963, 0.0662, 0.7925], ["Si", 0.0108, 0.3623, 0.7126], ["Si", 0.316, 0.9881, 0.9522], ["Si", 0.5418, 0.7522, 0.8872], ["O", 0.2307, 0.2896, 0.6897], ["N", 0.9607, 0.4477, 0.7363], ["Si", 0.0063, 0.2479, 0.8553], ["N", 0.1577, 0.3729, 0.9666], ["N", 0.5094, 0.8157, 0.9143], ["Si", 0.2912, 0.9221, 0.6743], ["Si", 0.434, 0.5007, 0.8414], ["N", 0.4325, 0.3431, 0.8338], ["Si", 0.3282, 0.4821, 0.6097], ["Si", 0.8388, 0.8719, 0.6093], ["Si", 0.2543, 0.5245, 0.8877], ["O", 0.8429, 0.6487, 0.9662], ["N", 0.3631, 0.6534, 0.5971], ["B", 0.1704, 0.4189, 0.8122], ["N", 0.7945, 0.292, 0.6469], ["Si", 0.351, 0.6499, 0.6575], ["O", 0.7068, 0.3704, 0.5996], ["Si", 0.0522, 0.6191, 0.667], ["Si", 0.3218, 0.1509, 0.8433], ["Si", 0.2511, 0.3079, 0.7281], ["Si", 0.8436, 0.501, 0.7243], ["Si", 0.3186, 0.5005, 0.9518], ["O", 0.3826, 0.659, 0.6901], ["N", 0.1508, 0.3847, 0.7339], ["O", 0.8888, 0.7997, 0.8348], ["N", 0.9136, 0.5793, 0.6416], ["Si", 0.1166, 0.4932, 0.7569], ["N", 0.8892, 0.5583, 0.6917], ["O", 0.4753, 0.9648, 0.9629], ["N", 0.4794, 0.8545, 0.8363], ["N", 0.4281, 0.581, 0.8743], ["Si", 0.0151, 0.1461, 0.9109], ["O", 0.8296, 0.7252, 0.5968], ["B", 0.6798, 0.2911, 0.6636], ["N", 0.0702, 0.4366, 0.6789], ["O", 0.7224, 0.3864, 0.8245], ["Si", 0.0697, 0.8665, 0.8425], ["N", 0.6622, 0.299, 0.8761], ["O", 0.3133, 0.9664, 0.642], ["O", 0.9322, 0.5214, 0.8625], ["O", 0.6929, 0.6472, 0.6662], ["O", 0.4333, 0.7331, 0.7855], ["O", 0.3519, 0.1305, 0.5971], ["O", 0.9461, 0.9737, 0.9654], ["O", 0.9898, 0.2777, 0.9221], ["Si", 0.8183, 0.4972, 0.9532], ["N", 0.5087, 0.8442, 0.7371], ["Si", 0.4456, 0.709, 0.8172], ["Si", 0.1812, 0.1009, 0.6963], ["N", 0.3655, 0.1575, 0.9663], ["Si", 0.7356, 0.7697, 0.8439], ["N", 0.4832, 0.3114, 0.919], ["O", 0.356, 0.9314, 0.7703], ["O", 0.6283, 0.2086, 0.6862], ["O", 0.1989, 0.6394, 0.8803], ["N", 0.8594, 0.1829, 0.5987], ["Si", 0.5116, 0.8264, 0.9482], ["B", 0.834, 0.9649, 0.8899], ["B", 0.8244, 0.9364, 0.9489], ["O", 0.1173, 0.7433, 0.8326], ["O", 0.2171, 0.664, 0.7531], ["O", 0.3226, 0.1657, 0.8761], ["N", 0.7179, 0.8378, 0.8742], ["N", 0.9572, 0.4669, 0.963], ["N", 0.1744, 0.3349, 0.5972], ["N", 0.4499, 0.4587, 0.9641], ["Si", 0.0831, 0.6716, 0.864], ["O", 0.6546, 0.8523, 0.6904], ["N", 0.0362, 0.9929, 0.6789], ["Si", 0.4978, 0.8227, 0.7045], ["Si", 0.1763, 0.3601, 0.6639], ["Si", 0.9142, 0.2677, 0.6652], ["N", 0.4748, 0.9535, 0.5989], ["N", 0.3088, 0.5274, 0.8234], ["O", 0.1131, 0.44, 0.7879]]}, "definitions": "The barrier for holes is the channel's valence edge less the insulator's, and that for electrons is the insulator's conduction edge less the channel's. By our own rule, the glass's valence edge passes over one filled level for every 20 anions, which in oxides usually puts it 0.2 to 0.7 eV under the highest, and with nitrogen can put it further. Its conduction edge passes over up to as many empty levels that are spread over fewer than ten atoms.", "run_times": ["r²SCAN and HSE06 on the channel's crystal (8 atoms): 8 s on 16 vCPUs (Intel Xeon).", "melt, quench and vibrations of the glass with PET-MAD, 6 runs (128 atoms): 1,147 to 2,324 s each on 4 vCPUs (AMD EPYC, Intel Xeon).", "r²SCAN relaxation of the glass in the DFT code, 6 runs (128 atoms): 205 to 274 s each on 16 vCPUs (AMD EPYC, Intel Xeon).", "levels of the glass in the DFT code, once with HSE06 and twice with dielectric-dependent PBE0, 6 runs (128 atoms): 194 to 279 s each on 16 vCPUs (AMD EPYC, Intel Xeon).", "melt and quench of the insulator on the channel with PET-MAD, 10 runs (303 atoms): 920 to 2,549 s each on 16 vCPUs (AMD EPYC, Intel Xeon).", "r²SCAN relaxation of the stack in the DFT code, 10 runs (399 atoms): 136 to 517 s each on 16 vCPUs (AMD EPYC, Intel Xeon)."]}